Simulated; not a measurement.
{"formula": "Zr2Al4C5", "space_group": "R-3m", "property": "phonon-limited electrical resistivity", "method": {"name": "Harmonic phonons and their coupling to the electrons by linear response in r²SCAN, without spin–orbit coupling, and then the Boltzmann equation, whose result our own script scales to the converged plasma energy", "program": "dft", "known_error": "In our tests it gave 0.35 to 1.6 times the measured resistivities of 37 compounds, and typically 0.85 times."}, "notes": ["The mesh of phonons stands for a supercell 13 Å wide. The electrons' smearing of 0.4 eV, with which the phonons were calculated, can hide a weak charge-density wave. For the sums over the Fermi surface, the phonons and their coupling were interpolated onto a much denser mesh.", "The resistivity that is given without an axis is the inverse of the conductivity's mean over directions, the mean free path is a mean too, and the plasma energy a root mean square.", "In our tests on 20 superconductors, λ in r²SCAN was typically 1.5 times the value inferred from experiment.", "The remaining notes are on the crystal's structure and ground state.", "A measured crystal that otherwise matches it is reported with a distortion to a lower symmetry, which the calculated one lacks."], "caution": "Some of these results are doubtful; see the notes after them.", "structure": {"cell": {"a": 3.343, "c": 41.014}, "sites": [["Zr", "6c", 0, 0, 0.3665], ["Al", "6c", 0, 0, 0.0891], ["Al", "6c", 0, 0, 0.1891], ["C", "3a", 0, 0, 0], ["C", "6c", 0, 0, 0.1363], ["C", "6c", 0, 0, 0.2662]], "relaxed_in": "r²SCAN", "starting_structure": "a measured one from the Crystallography Open Database"}, "values": {"resistivity_300K_microohm_cm": 57, "resistivity_by_axis_300K_microohm_cm": {"a": 42, "c": 190}, "resistivity_rise_300K_percent_per_K": 0.48, "resistivity_77K_microohm_cm": 4.1, "resistivity_of_8nm_wire_along_best_of_three_axes_300K_microohm_cm": 72, "current_weighted_mean_free_path_300K_nm": 7.8, "drude_lifetime_300K_fs": 16, "electronic_thermal_conductivity_by_wiedemann_franz_300K_W_per_m_K": 13, "plasma_energy_eV": 2.3, "plasma_energy_by_axis_eV": {"a": 2.7, "c": 1.1}, "root_mean_square_fermi_speed_1e6_m_per_s": 0.36, "states_of_both_spins_at_fermi_level_per_eV_per_atom": 0.19, "electron_phonon_coupling_lambda": 0.29, "transport_electron_phonon_coupling": 0.36, "phonon_energy_below_which_half_of_the_transport_coupling_lies_meV": 43, "phonon_energy_below_which_half_of_the_resistivity_at_77K_lies_meV": 20}, "ground_state": {"method": "r²SCAN", "program": "dft", "energy_above_hull_meV_per_atom": 29, "magnetic_order": "none"}, "notes_on_the_results": {"notes": ["The density of states is averaged over much less than 0.1 eV, and a mean over that range differs from it.", "In μΩ cm, the resistivity is 1207 times the transport coupling, λ_tr, over the square of the plasma energy in eV, times 0.78 for how fully 300 K excites the phonons, and times 0.88 for the rest: the current favours the states that scatter least, and the bands change within kT of the Fermi level. The rise with temperature and the value at 77 K are by Ziman's formula, which at 77 K lay 10 to 80% above the full Boltzmann equation in our tests.", "The wire is a square one along a, the best of three directions at right angles, whose walls scatter every electron diffusely. Wires in other directions may differ: in our two tests on cubic metals, they gave up to 7% more in NiAl, and about twice as much in ReO₃.", "The mean free path isn't scaled to the converged plasma energy, and its convergence with the mesh for the Fermi surface wasn't checked. With an eighth of the points on the mesh for the Fermi surface, the resistivity comes out 11% lower, and changes by up to 12% along single directions, and the wire's differs by 12%. The density of states on the mesh for the Fermi surface is 6% above the converged one, so λ is probably about as much too high. The figure that is given for the states at the Fermi level is the converged one, and not the mesh's. The phonons' own mesh wasn't refined. At q = (0, 0, 1.5) and q = (0.5, 0, 0.5) in the reciprocal axes of the cell that is given, where a distortion would double the primitive cell, the phonons are merely interpolated, so an instability there could be missed.", "The Fermi level lies on a narrow peak, where the density of states is 28% above its mean over about 0.2 eV either way. The smeared phonons don't feel that peak, and scattering would wash it out, so λ may be too high.", "The remaining notes are on the crystal's structure and ground state.", "The crystal's relaxation began in space group R3m with 11 atoms in the primitive cell, and ended within 0.03 Å of the higher symmetry of space group R-3m."]}, "run_times": {"this_property": ["r²SCAN single point, 2 runs (11 atoms): 6 s (100 k-points) and 14 s (675 k-points) on 4 vCPUs (AMD EPYC).", "r²SCAN relaxation (11 atoms, 361 k-points, 4 steps): 9 s on 16 vCPUs (AMD EPYC).", "r²SCAN DFPT electron–phonon coupling with its ground state, Boltzmann resistivity and Eliashberg equations (11 atoms, 128 k-points, 16-point q-mesh, 3,456-point fine k- and q-mesh): 46 min on 16 vCPUs (AMD EPYC).", "Together these used 12 vCPU-hours."]}}